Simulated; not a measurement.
{"property": "core-level binding energies and their shifts (XPS)", "surface": "bare bixbyite In₂O₃(111)", "species": "SiMe3(NMe2) ((dimethylamino)trimethylsilane), adsorbed whole. Its N is bonded to 1 In of the surface.", "structure_from": "r²SCAN+rVV10 in our DFT code relaxed it, after a search with a learned potential. It's the lowest structure found in which the adsorbate stays whole, and its reactions, which may lead lower, weren't searched for. In that functional it lies at -1.44 eV from the clean slab and the free adsorbate.", "series": ["Core levels after adsorption of trimethylsilyl compounds, Me3SiX, on bare bixbyite In₂O₃(111), changing the group X", "Core levels after adsorption of SiMe3(NMe2) on bare oxides, changing the oxide", "Core levels after adsorption of SiMe3(NMe2) on bixbyite In₂O₃(111), changing how the surface is ended"], "slab": "The slab was cut from the bulk crystal, with 3 trilayers, of which the lowest is held. Its back is bare and relaxed. Here its cell has 72 O, 48 In, Si, 5 C, 15 H and N in all, on 1.78 nm², which makes 0.56 of the added species per nm².", "definition": "A binding energy is the energy that takes one electron out of that atom's core shell, with the other electrons relaxed and the nuclei held, as in the main line of an X-ray photoelectron spectrum (XPS). It counts from the clean face's vacuum level, with the substrate's own lines held where they are on the clean face, as spectra are aligned in practice. A measured spectrum counts from the sample's Fermi level, and so lies several eV lower, so it's the distances between the lines here, the substrate's included, that compare with one. A shift is this line less the other, so that a positive one is a higher binding energy. Its initial-state part is the change in the depth of the shell's Kohn–Sham level without a hole, and its final-state part is the rest, which is negative where the hole is better screened. Satellites, multiplets and vibrations are left out.", "method": "Plane-wave PAW DFT in VASP 6.6.1, in r²SCAN, HSE06 and PBEsol, all on that one structure, with a cutoff of 450 eV, real-space projectors, Gaussian smearing of 0.05 eV, the Γ point, and the Coulomb kernel cut off across the vacuum. The PAW files are O, In_d, Si_GW, C, H and N_GW. Each energy is the difference of two self-consistent total energies, with and without the hole (ΔSCF). The hole is spherical and has no spin, and the rest of the core is frozen. The runs have no spin. The electron leaves the slab. Our own classical correction turns the thin slab, with a hole in every cell, into a thick solid with one hole. It treats the hole as a charge in a layered dielectric (after Komsa and Pasquarello, Phys. Rev. Lett. 110, 095505, 2013), whose permittivity is the slab's own answer to a field in r²SCAN. With a hole the bands' fillings are held, with few or no empty bands, so VASP's warnings of too few bands and of their order are expected. The energy is minimised until a step gains under 3 meV, or for at most 16 steps (twice, if those still gain over 30), in PBEsol from the ground state's orbitals, and then in each other functional from the last one's. That aims at the state which grows out of the ground state, though where the hole pulls an empty level down, electrons can drift into it. Charges are Bader's, from critic2, and count the hole's own. They're only a rough guide to a shift, since a hole makes its atom's basin swell, and the border between two atoms of one element moves easily. So a species' gain of Bader electrons overstates what the hole draws from the slab, most of all where its atom is bonded to the surface. A bond here is a distance within about 0.4 Å of the sum of two covalent radii.", "scale": "The calculation gives only differences, so each functional is made to match one measured line of each element, which no shift depends on: Si 2p3/2 at 107.1 eV in SiH4 gas (our estimate from the 107.3 eV that Ozaki et al., 2016 give for Si 2p, which we take for the doublet's centre); N 1s at 405.52 eV in NH3 gas (as given by Jana and Herbert, 2023); C 1s at 290.84 eV in CH4 gas (as given by Wang and Chong, 2025); In 3d5/2 at 443.9 eV from the Fermi level in indium (as given by the X-Ray Data Booklet), with HSE06 made to match r²SCAN on InMe3 gas instead; O 1s at 539.9 eV in H2O gas (as given by Ozaki et al., 2016). ", "known_errors": "Our lab check was on OH, water and small molecules on oxides, half of them on TiO₂. r²SCAN missed 14 measured shifts between two lines of one element in one sample by 0.30 eV on average, or 11% of their mean size (HSE06 by 0.31 eV and PBEsol by 0.29 eV), and by 1.1 at most, and had the right sign in 14 of the 14 of 0.2 eV or more. It missed 4 distances between lines of unlike elements by 0.34 eV on average, or 0.16% (HSE06 by 0.26 eV and PBEsol by 0.53 eV), and by 0.5 at most. That met our own marks. It had no case like this one, with such a species on this sort of substrate, so these values' errors may be larger. The scale of In is set in a metallic crystal, and carries over to other materials less well. On such scales r²SCAN's binding energies of gases were off from measurements by -0.1 to +0.1 eV for Sn, -1.2 to -0.3 eV for Ti, -1.1 to -0.3 eV for Cr, +0.3 to +0.4 eV for Fe and +0.2 to +0.9 eV for Co (at most 0.3%), and no other element was tested. A distance between such a line and another element's has that error too, and shifts between like compounds should be surer. On the molecules by which we chose the PAW files, r²SCAN's shifts differed on average from those of all-electron PySCF, whose whole core relaxes, by 0.18 eV for Si (7%; 6 molecules; 0.11 eV in the final-state part alone), 0.04 eV for N (1%; 8 molecules; 0.02 eV in the final-state part alone), 0.05 eV for C (1%; 10 molecules; 0.03 eV in the final-state part alone), 0.04 eV for In (2%; 3 molecules; 0.08 eV in the final-state part alone) and 0.03 eV for O (2%; 8 molecules; 0.05 eV in the final-state part alone). In tests on a few insulators and semiconductors, a line moved by 0.03 eV on average and 0.16 at most with the holes twice as far apart, at the same coverage (21 holes, in PBEsol); by 0.03 eV on average and 0.10 at most with a thicker slab (9 holes, in PBEsol); by 0.01 eV on average and 0.08 at most with a finer k-mesh (15 holes, in PBEsol); by 0.03 eV on average and 0.13 at most with a cutoff of 600 eV and exact projectors (9 holes, in r²SCAN). Between our thin slabs of one compound, the distance of the substrate's own lines from each other varies by up to about 0.4 eV (0.7 in SrTiO₃). No shift of a surface species from a free molecule was checked against measurements, and such a one also has the error of the face's vacuum level. The lines are for this coverage, and include the field of the species in the other cells. In three PBEsol tests outside metals, a quarter of the coverage moved a line by 0.14 to 0.37 eV, or 14 to 27% of the species' change to the vacuum level. A line also depends on its structure: bonds 0.02 Å shorter moved one molecule's Hf 4f by 0.22 eV.", "substrate": {"about": "Its own lines are of a hole on one atom near the clean slab's middle, which is only 4 Å under its outermost atoms, moved by their initial-state shifts to the mean of that element's atoms there.", "binding_energy_eV": {"In 3d5/2": {"r²SCAN": 449.37, "HSE06": 449.38, "PBEsol": 449.3}, "O 1s": {"r²SCAN": 534.94, "HSE06": 534.9, "PBEsol": 535.11}}, "standard_deviation_of_those_atoms'_levels_in_r²SCAN_eV": {"In": 0.1, "O": 0.14}, "electronic_permittivity_in_the_slab's_middle_in_r²SCAN": 4.5, "change_of_the_vacuum_level_from_the_clean_face's_in_r²SCAN_eV": -0.6}, "lines": [{"line": "Si 2p3/2", "atom": "Si1", "which_is": "Si in SiMe3(NMe2), bonded to N and 3 C", "atoms_like_it_with_itself": 1, "bond_lengths_ang": {"N": [1.83], "C": [1.86, 1.88, 1.88]}, "height_over_the_clean_face's_outermost_heavy_atom_ang": 2.3, "binding_energy_eV": {"r²SCAN": 106.3, "HSE06": 106.33, "PBEsol": 106.24}, "shifts": [{"from": "free SiMe3(NMe2)'s Si bonded to N and 3 C", "eV": {"r²SCAN": 0.44, "HSE06": 0.45, "PBEsol": 0.38}, "initial-state_part_in_r²SCAN_eV": 1.52, "final-state_part_in_r²SCAN_eV": -1.08}], "in_r²SCAN": {"bader_charge_without_and_with_the_hole_e": [2.83, 1.99], "species'_gain_of_bader_electrons_with_the_hole": 0.15, "correction_for_the_hole's_images_already_included_eV": 2.09}}, {"line": "N 1s", "atom": "N2", "which_is": "N in SiMe3(NMe2), bonded to 2 C and Si, and to In of the surface", "atoms_like_it_with_itself": 1, "bond_lengths_ang": {"C": [1.48, 1.48], "Si": [1.83], "surface In": [2.44]}, "height_over_the_clean_face's_outermost_heavy_atom_ang": 1.2, "binding_energy_eV": {"r²SCAN": 404.66, "HSE06": 404.72, "PBEsol": 404.73}, "shifts": [{"from": "free SiMe3(NMe2)'s N bonded to 2 C and Si", "eV": {"r²SCAN": 0.93, "HSE06": 0.96, "PBEsol": 0.84}, "initial-state_part_in_r²SCAN_eV": 2.46, "final-state_part_in_r²SCAN_eV": -1.53}], "in_r²SCAN": {"bader_charge_without_and_with_the_hole_e": [-1.44, -1.3], "species'_gain_of_bader_electrons_with_the_hole": 0.19, "correction_for_the_hole's_images_already_included_eV": 1.98}}, {"line": "C 1s", "atom": "C3", "which_is": "C in SiMe3(NMe2), bonded to 3 H and N", "atoms_like_it_with_itself": 2, "bond_lengths_ang": {"H": [1.09, 1.09, 1.09], "N": [1.48]}, "height_over_the_clean_face's_outermost_heavy_atom_ang": 1.5, "binding_energy_eV": {"r²SCAN": 291.44, "HSE06": 291.47, "PBEsol": 291.31}, "shifts": [{"from": "free SiMe3(NMe2)'s C bonded to 3 H and N", "eV": {"r²SCAN": 0.28, "HSE06": 0.3, "PBEsol": 0.17}, "initial-state_part_in_r²SCAN_eV": 1.59, "final-state_part_in_r²SCAN_eV": -1.31}], "in_r²SCAN": {"bader_charge_without_and_with_the_hole_e": [0.25, -0.79], "species'_gain_of_bader_electrons_with_the_hole": 0.14, "range_of_the_like_atoms'_initial-state_shifts_from_this_one_eV": [0.0, 0.06], "correction_for_the_hole's_images_already_included_eV": 1.99}}, {"line": "C 1s", "atom": "C4", "which_is": "C in SiMe3(NMe2), bonded to 3 H and Si", "atoms_like_it_with_itself": 1, "bond_lengths_ang": {"H": [1.09, 1.09, 1.09], "Si": [1.86]}, "height_over_the_clean_face's_outermost_heavy_atom_ang": 2.2, "binding_energy_eV": {"r²SCAN": 289.17, "HSE06": 289.19, "PBEsol": 289.2}, "shifts": [{"from": "free SiMe3(NMe2)'s C bonded to 3 H and Si", "eV": {"r²SCAN": -0.53, "HSE06": -0.53, "PBEsol": -0.56}, "initial-state_part_in_r²SCAN_eV": 0.62, "final-state_part_in_r²SCAN_eV": -1.15}], "in_r²SCAN": {"bader_charge_without_and_with_the_hole_e": [-0.83, -1.45], "species'_gain_of_bader_electrons_with_the_hole": 0.12, "correction_for_the_hole's_images_already_included_eV": 2.08}}, {"line": "C 1s", "atom": "C5", "which_is": "C in SiMe3(NMe2), bonded to 3 H and Si", "atoms_like_it_with_itself": 2, "bond_lengths_ang": {"H": [1.09, 1.09, 1.09], "Si": [1.88]}, "height_over_the_clean_face's_outermost_heavy_atom_ang": 4.0, "binding_energy_eV": {"r²SCAN": 289.86, "HSE06": 289.88, "PBEsol": 289.87}, "shifts": [{"from": "free SiMe3(NMe2)'s C bonded to 3 H and Si", "eV": {"r²SCAN": 0.2, "HSE06": 0.2, "PBEsol": 0.15}, "initial-state_part_in_r²SCAN_eV": 1.08, "final-state_part_in_r²SCAN_eV": -0.88}], "in_r²SCAN": {"bader_charge_without_and_with_the_hole_e": [-0.75, -1.36], "species'_gain_of_bader_electrons_with_the_hole": 0.12, "range_of_the_like_atoms'_initial-state_shifts_from_this_one_eV": [0.0, 0.3], "correction_for_the_hole's_images_already_included_eV": 2.28}}, {"line": "In 3d5/2", "atom": "In6", "which_is": "surface In bonded to 5 O, and to N of the species", "atoms_like_it_with_itself": 1, "bond_lengths_ang": {"O": [2.13, 2.13, 2.2, 2.23, 2.23], "species N": [2.44]}, "height_over_the_clean_face's_outermost_heavy_atom_ang": -1.2, "binding_energy_eV": {"r²SCAN": 449.51, "HSE06": 449.53, "PBEsol": 449.41}, "shifts": [{"from": "the substrate's own line", "eV": {"r²SCAN": 0.14, "HSE06": 0.14, "PBEsol": 0.11}, "initial-state_part_in_r²SCAN_eV": 0.13, "final-state_part_in_r²SCAN_eV": 0.01}], "in_r²SCAN": {"bader_charge_without_and_with_the_hole_e": [1.9, 2.31], "correction_for_the_hole's_images_already_included_eV": 1.73}}], "agreement_of_the_functionals": {"shifts_whose_sign_they_agree_on": 6, "shifts_whose_sign_they_disagree_on": 0, "their_mean_span": "0.07 eV, or 17% of the shifts' mean size"}, "clean_face's_top_atoms'_binding_energies_in_r²SCAN_eV": ["In bonded to 6 O, 0.8 Å deep: 448.85", "In bonded to 6 O, 1.1 Å deep: 449.18", "In bonded to 5 O, 0.9 Å deep: 449.55"], "structure": {"about": "In Å, with z along the outward normal. The atoms with lines are numbered, and the rest of the species and the slab's nearest atoms follow.", "cell_ang": [[14.324, 0.0, 0.0], [-7.162, 12.405, 0.0], [0.0, 0.0, 23.0]], "atoms": ["Si1 0.00 0.00 0.00", "N2 1.45 0.41 -1.05", "C3 1.95 1.76 -0.73", "C4 -0.43 -1.81 -0.02", "C5 0.50 0.43 1.76", "In6 1.04 0.37 -3.45", "C -1.42 1.14 -0.46", "H -2.31 0.55 -0.66", "H -1.67 1.83 0.35", "H -1.17 1.75 -1.34", "H -1.33 -1.99 -0.62", "H -0.62 -2.14 1.00", "H 0.35 -2.46 -0.43", "H 1.39 -0.11 2.10", "H -0.32 0.14 2.41", "H 0.68 1.50 1.92", "C 2.54 -0.56 -0.81", "H 1.18 2.51 -0.92", "H 2.83 1.98 -1.35", "H 2.26 1.84 0.32", "H 2.19 -1.58 -1.01", "H 2.91 -0.51 0.22", "H 3.38 -0.34 -1.47", "O 2.94 1.30 -3.74", "O -0.67 -0.73 -2.83", "O 1.68 -1.63 -4.09", "O 1.02 0.60 -5.67", "O -0.55 1.92 -3.61", "O 1.41 -3.66 -2.26", "O -2.09 -3.43 -2.61", "In -2.28 0.40 -3.40", "In 5.07 0.60 -3.41", "In 3.45 3.43 -3.63", "O 5.16 2.58 -2.75", "In 3.15 -2.94 -3.26", "O 4.59 -1.44 -3.88", "O -4.02 -0.70 -2.72", "In -0.19 -2.72 -3.40", "In -0.42 4.00 -3.60", "In 1.34 -1.51 -6.22", "In 3.06 1.24 -6.08", "In -0.69 1.76 -6.08", "O 1.71 4.59 -3.62"]}, "run_times": ["the ground state of a slab in VASP, in PBEsol and then r²SCAN and then HSE06, with its answer to a field (142 atoms): 3,352 s on 16 vCPUs (Intel Xeon).", "a core hole of a slab in VASP, in PBEsol and then r²SCAN and then HSE06, 6 runs (142 atoms): 2,023 to 3,575 s each on 16 vCPUs (AMD EPYC, Intel Xeon)."]}